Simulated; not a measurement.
{"material": "amorphous P₁₅Se₅₅Te₃₀", "family": "selector and phase-change alloys", "design": {"base": "Se", "second": "P", "second_percent": 15, "third": "Te", "third_percent": 30, "fourth": null, "fourth_percent": 0}, "nominal_atomic_percent": {"P": 15.0, "Se": 55.0, "Te": 30.0}, "method": "A learned potential (a NEP) cooled 6 melts of about 100 atoms (starting temperature 1200 K) at 0.7 K/ps, under 0.3 GPa, and another, PET-MAD, annealed them. r²SCAN+rVV10 then relaxed each glass's atoms and volume at 0 K. The melts were cooled under a load, which was chosen to bring six trial glasses near their measured densities. So fast a quench leaves more disorder than a real glass has, and the composition may really crystallise or unmix. VASP then calculated the cells in r²SCAN+rVV10 at one k-point, without spin. A cell counts as relaxed if no force is over 0.15 eV/Å. A learned potential proposes how the ions follow a strain or a field, and directions in which it slides are pinned. That can leave one cell's modulus a fifth too high. The moduli are Voigt's averages, an upper bound. Neighbours are counted within 0.4 Å of the sum of their covalent radii but not across four-membered rings, and their means are over the atoms. The mean bond length averages each kind of bond's median. The formation energy is from the elements' crystals and molecules, whose runs had their own cutoff and k-meshes, with no correction. The electrons' responses are plain r²SCAN's. The spectrum is of independent electrons on a finer mesh, with the empty bands raised by HSE06's shift. Tauc's line is fitted where α is 100,000 to 400,000 per cm. The index is at 1550 nm, from that spectrum alone. The index leaves out the defects' absorption, below the Tauc gap or under 0.25 eV in r²SCAN. A nearly gapless cell's index can be a fifth from the others'.", "check_against_measurements": {"summary": "Against measurements on chalcogenide films and glasses, this method's mean error, and its root-mean-square error in a change, were: density 3% low and 4% (32 cases, and 1 with no value); Young's modulus 14% low and 20% (32 cases); index 7% high and 11% (18 cases); dielectric constant κ 4% high and 24% (8 cases, and 2 with no value); Tauc gap 22% low and 29% (27 cases). Over amorphous materials of all sorts, they were 1% high and 2% for 50 bond lengths, and 1% high and 13% for 53 coordination numbers. Between like materials the Tauc gap did no better than predicting no change. There were too few cases to judge dielectric constant κ. No formation energy or thermal conductivity was compared.", "properties": {"density": {"bar": "met", "least_change_taken_as_resolved": "10%"}, "Young's modulus": {"bar": "missed, with an error in a change of 20%, against a bar of 13% and 44% for predicting no change", "least_change_taken_as_resolved": "22%"}, "refractive index": {"bar": "missed, with an error in a change of 11%, against a bar of 3.5% and 22% for predicting no change", "least_change_taken_as_resolved": "13%"}, "mean bond length": {"bar": "missed, with an error in a change of 2.7% among films, against a bar of 2% and 22% for predicting no change", "least_change_taken_as_resolved": "4%"}, "mean coordination number": {"bar": "missed, with an error in a change of 13% (15% among films), against a bar of 10% and 69% for predicting no change", "least_change_taken_as_resolved": "17%"}}, "failed": {"Tauc gap, between like materials": "an error in a change of 29%, against a bar of 9% and 24% for predicting no change"}}, "remarks": ["Tauc's line is fitted to the cells' mean r²SCAN spectrum of independent electrons, raised by that much, where α is 100,000 to 400,000 cm⁻¹."], "density_g_per_cm3": {"mean": 4.549, "standard_error": 0.015, "cells": 6}, "youngs_modulus_gpa": {"mean": 16.295, "standard_error": 0.457, "cells": 6}, "refractive_index": {"mean": 3.379, "standard_error": 0.042, "cells": 4}, "tauc_gap_ev": {"mean": 1.031, "standard_error": 0.016, "cells": 4}, "mean_coordination": {"mean": 2.27, "standard_error": 0.016, "cells": 6}, "mean_bond_length_angstrom": {"mean": 2.475, "standard_error": 0.004, "cells": 6}, "formation_energy_ev_per_atom": {"mean": 0.066, "standard_error": 0.002, "cells": 6}, "reuss_lower_bound_on_youngs_modulus_gpa": 14.607, "neighbours": {"P": {"P": {"number": 0.356, "median_distance_angstrom": 2.231}, "Se": {"number": 3.022, "median_distance_angstrom": 2.278}, "Te": {"number": 0.067, "median_distance_angstrom": 2.617}}, "Se": {"P": {"number": 0.824, "median_distance_angstrom": 2.278}, "Se": {"number": 0.327, "median_distance_angstrom": 2.365}, "Te": {"number": 0.761, "median_distance_angstrom": 2.607}}, "Te": {"P": {"number": 0.033, "median_distance_angstrom": 2.617}, "Se": {"number": 1.394, "median_distance_angstrom": 2.607}, "Te": {"number": 0.911, "median_distance_angstrom": 2.834}}}, "spectrum": {"note": "Near and below the gap it includes the defect states that so fast a quench leaves.", "photon_energy_ev": [0.5, 1.0, 1.5, 2.0, 2.5, 3.0, 3.5, 4.0], "epsilon_2": [1.156, 1.457, 3.517, 7.55, 10.73, 11.952, 11.213, 9.48]}, "notes_on_the_results": {"remarks": ["Cell 1 gave no response to a field. Its ε∞ was very uneven or far too large, as a level in the gap can make it, and is left out.", "Cell 3 gave no response to a field. Its gap in r²SCAN is under 0.25 eV, which is too narrow for a finite field.", "Cell 4 gave no response to a field. Its gap in r²SCAN is under 0.25 eV, which is too narrow for a finite field.", "HSE06's highest filled and lowest empty levels at Γ, which may be a defect's, lie 1.22, 1.21, 0.49, 0.30 eV apart in the cells. It puts the six levels on each side of the gap 0.42 eV further apart, on average, than r²SCAN does.", "The cells' own indices are 3.270, 3.350, 3.431, 3.460, and those cells' mean density is 4.558 g/cm³."]}, "run_times": ["melt and quench on a learned NEP in LAMMPS, and an anneal on PET-MAD-S 1.6, 6 runs (96 to 104 atoms): 1,000 to 1,314 s each on 4 vCPUs (AMD EPYC).", "r²SCAN+rVV10 relaxation in VASP, 6 runs (96 to 104 atoms): 714 to 2,616 s each on 16 vCPUs (AMD EPYC, Intel Xeon).", "r²SCAN response to a field in VASP, 2 runs (96 to 104 atoms): 1,118 to 1,354 s each on 16 vCPUs (Intel Xeon).", "r²SCAN+rVV10 force constants in VASP, 2 runs (96 to 104 atoms): 474 to 719 s each on 16 vCPUs (AMD EPYC, Intel Xeon).", "r²SCAN+rVV10 elastic constants in VASP, 6 runs (96 to 104 atoms): 947 to 1,743 s each on 16 vCPUs (AMD EPYC, Intel Xeon).", "HSE06 levels in VASP, 4 runs (96 to 104 atoms): 136 to 290 s each on 16 vCPUs (AMD EPYC, Intel Xeon).", "r²SCAN optical spectrum in VASP, 4 runs (96 to 104 atoms): 475 to 970 s each on 16 vCPUs (AMD EPYC, Intel Xeon).", "r²SCAN response to a field in VASP, with no result, 2 runs: 74 to 125 s each on 16 vCPUs (AMD EPYC, Intel Xeon)."]}